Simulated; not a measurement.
{"material": "amorphous Si₈₉B₁₁ oxynitride with 72% N", "family": "silicate glasses and oxynitrides", "design": {"base": "Si", "second": "B", "second_percent": 11, "third": null, "third_percent": 0, "fourth": null, "fourth_percent": 0, "nitrogen": 72}, "nominal_atomic_percent": {"B": 4.53, "N": 42.37, "O": 16.48, "Si": 36.62}, "method": "One cell of this glass, which learned potentials quenched from the melt and DFT then relaxed. One cell's values scatter about the glass's. Springs kept the hot anions from pairing. So fast a quench leaves more disorder than a real glass has, and the composition may really crystallise or unmix. VASP then calculated the cells in r²SCAN+rVV10 at one k-point, without spin. A cell counts as relaxed if no force is over 0.15 eV/Å. A learned potential proposes how the ions follow a strain or a field, and directions in which it slides are pinned. That can leave one cell's modulus a fifth too high. The moduli are Voigt's averages, an upper bound. Neighbours are counted within 1.32 times the cation's usual distance to its three nearest anions, and their means are over the cations. The mean bond length averages each kind of bond's median. The formation energy is from the elements' crystals and molecules, whose runs had their own cutoff and k-meshes, with no correction. The electrons' responses are plain r²SCAN's. The spectrum is of independent electrons on a finer mesh, with the empty bands raised by HSE06's shift. Tauc's line is fitted where α is 30,000 to 200,000 per cm, and no gap is given where it ends well below the cells' lowest transitions. The index is at 633 nm, from ε∞ in a finite field, with that spectrum's dispersion.", "check_against_measurements": {"summary": "Against measurements on dense films and bulk glasses of oxides and oxynitrides, this method's mean error, and its root-mean-square error in a change, were: density 1% low and 5% (45 cases); Young's modulus 18% low and 21% (29 cases); index 1% high and 3% (34 cases); dielectric constant κ 3% low and 37% (76 cases); Tauc gap 13% low and 23% (31 cases, and 1 with no value). Over amorphous materials of all sorts, they were 1% high and 2% for 50 bond lengths, and 1% high and 13% for 53 coordination numbers. No formation energy or thermal conductivity was compared.", "properties": {"density": {"bar": "met", "least_change_taken_as_resolved": "12%"}, "Young's modulus": {"bar": "missed, with an error in a change of 21% (23% among films), against a bar of 11% and 64% for predicting no change", "least_change_taken_as_resolved": "26%"}, "refractive index": {"bar": "missed, with an error in a change of 4.1% among films, against a bar of 3.5% and 19% for predicting no change", "least_change_taken_as_resolved": "7%"}, "dielectric constant κ": {"bar": "missed, with an error in a change of 37% (45% among films), against a bar of 15% and 90% for predicting no change", "least_change_taken_as_resolved": "45%"}, "Tauc gap": {"bar": "missed, with an error in a change of 23%, against a bar of 9% and 39% for predicting no change", "least_change_taken_as_resolved": "26%"}, "mean bond length": {"bar": "missed, with an error in a change of 2.7% among films, against a bar of 2% and 22% for predicting no change", "least_change_taken_as_resolved": "4%"}, "mean coordination number": {"bar": "missed, with an error in a change of 13% (15% among films), against a bar of 10% and 69% for predicting no change", "least_change_taken_as_resolved": "17%"}}}, "atoms_in_the_cell": {"B": 5, "N": 43, "O": 17, "Si": 37}, "density_g_per_cm3": 2.867, "youngs_modulus_gpa": 197.361, "mean_coordination": 3.905, "mean_bond_length_angstrom": 1.692, "formation_energy_ev_per_atom": -1.446, "static_dielectric_constant": 7.534, "refractive_index": 1.908, "tauc_gap_ev": 4.307, "bulk_modulus_gpa": 124.027, "shear_modulus_gpa": 79.917, "electronic_dielectric_constant": 3.547, "hse06_gap_between_levels_at_gamma_ev": 3.509, "failures": [], "structure_from_the_learned_potential": {"cubic_cell_side_angstrom": 10.458, "positions_angstrom": {"B": [[3.938, 4.057, 9.475], [9.657, 5.334, 9.218], [0.328, 0.276, 5.923], [9.421, 6.822, 1.808], [6.623, 4.19, 2.228]], "N": [[10.449, 6.453, 9.599], [9.274, 0.513, 8.728], [6.151, 2.894, 1.779], [4.47, 4.417, 3.518], [1.006, 0.667, 2.53], [0.809, 2.858, 1.017], [9.3, 0.35, 6.156], [8.457, 3.055, 7.375], [1.132, 0.112, 7.412], [3.057, 1.913, 6.56], [0.419, 8.259, 7.484], [1.169, 2.898, 8.43], [9.115, 10.187, 3.319], [1.843, 5.884, 7.711], [4.972, 8.671, 4.956], [7.123, 5.408, 6.035], [9.195, 2.617, 2.434], [2.453, 7.495, 0.263], [7.077, 4.162, 3.615], [2.626, 4.224, 10.077], [0.846, 9.537, 5.135], [9.162, 4.217, 10.024], [8.722, 0.149, 0.981], [3.787, 4.034, 8.058], [7.608, 1.691, 4.669], [6.901, 5.109, 8.726], [2.998, 0.326, 4.389], [5.967, 7.201, 0.01], [9.559, 5.33, 2.147], [4.606, 6.314, 6.533], [1.588, 5.496, 3.508], [7.307, 2.148, 9.733], [2.12, 8.396, 3.043], [3.418, 9.139, 6.786], [9.451, 4.195, 4.858], [6.074, 7.814, 7.769], [2.098, 2.893, 3.798], [9.532, 5.46, 7.662], [2.903, 4.465, 5.694], [6.598, 5.368, 1.44], [2.625, 1.182, 9.58], [5.149, 4.001, 10.176], [5.494, 3.289, 5.835]], "O": [[3.387, 2.359, 1.735], [3.447, 9.848, 1.237], [7.475, 9.209, 5.022], [0.308, 9.107, 9.981], [5.073, 1.149, 0.099], [0.69, 1.546, 5.4], [6.611, 9.361, 2.576], [8.31, 7.692, 1.812], [4.468, 7.465, 2.128], [6.488, 7.02, 3.469], [5.389, 0.588, 5.961], [4.524, 9.417, 9.367], [0.087, 7.506, 1.562], [5.024, 1.707, 3.74], [7.064, 9.669, 9.663], [2.159, 7.205, 5.532], [10.257, 6.907, 4.269]], "Si": [[10.275, 5.319, 3.763], [8.373, 3.09, 3.896], [8.355, 0.096, 4.778], [5.87, 2.525, 0.161], [8.024, 0.511, 9.923], [4.682, 2.864, 2.672], [5.972, 4.645, 4.797], [8.691, 4.612, 6.4], [5.995, 6.949, 1.833], [9.736, 0.917, 2.223], [1.703, 8.94, 6.511], [3.126, 8.229, 1.562], [4.134, 10.082, 5.455], [9.013, 1.467, 7.351], [2.804, 4.424, 4.013], [2.106, 4.379, 8.429], [1.819, 2.701, 10.091], [1.442, 7.151, 3.977], [3.956, 3.377, 6.547], [5.936, 1.825, 5.066], [0.071, 9.672, 8.499], [4.789, 8.032, 6.57], [2.932, 5.976, 6.407], [0.322, 6.641, 7.914], [8.197, 9.374, 2.09], [2.073, 1.473, 7.934], [1.821, 2.174, 2.286], [6.362, 8.544, 4.028], [6.25, 6.068, 7.379], [3.854, 0.12, 10.302], [0.85, 7.612, 0.116], [2.254, 1.736, 5.037], [9.771, 3.83, 1.237], [7.912, 3.59, 8.968], [6.117, 5.464, 10.25], [5.905, 8.528, 9.352], [1.682, 9.92, 3.661]]}}, "structure_relaxed_by_dft": {"cubic_cell_side_angstrom": 10.445, "positions_angstrom": {"B": [[3.927, 4.072, 9.468], [9.636, 5.337, 9.229], [0.319, 0.248, 5.901], [9.405, 6.809, 1.807], [6.636, 4.175, 2.218]], "N": [[10.436, 6.454, 9.597], [9.266, 0.506, 8.719], [6.166, 2.877, 1.774], [4.473, 4.412, 3.512], [1.009, 0.662, 2.523], [0.804, 2.839, 1.018], [9.286, 0.332, 6.155], [8.456, 3.061, 7.363], [1.128, 0.105, 7.402], [3.05, 1.915, 6.555], [0.413, 8.25, 7.48], [1.155, 2.887, 8.416], [9.1, 10.179, 3.318], [1.829, 5.875, 7.694], [4.962, 8.668, 4.942], [7.114, 5.402, 6.025], [9.191, 2.61, 2.441], [2.463, 7.472, 0.265], [7.071, 4.156, 3.604], [2.606, 4.222, 10.068], [0.852, 9.504, 5.117], [9.141, 4.209, 10.022], [8.711, 0.155, 0.979], [3.783, 4.059, 8.049], [7.603, 1.687, 4.675], [6.886, 5.104, 8.711], [2.992, 0.333, 4.382], [5.981, 7.201, 0.009], [9.544, 5.32, 2.144], [4.604, 6.309, 6.509], [1.581, 5.503, 3.513], [7.292, 2.143, 9.71], [2.131, 8.379, 3.04], [3.412, 9.127, 6.768], [9.44, 4.195, 4.852], [6.056, 7.807, 7.761], [2.088, 2.899, 3.79], [9.513, 5.464, 7.658], [2.899, 4.457, 5.681], [6.603, 5.355, 1.43], [2.608, 1.171, 9.567], [5.126, 4.004, 10.182], [5.487, 3.295, 5.828]], "O": [[3.392, 2.351, 1.739], [3.458, 9.83, 1.243], [7.469, 9.181, 5.012], [0.328, 9.1, 9.972], [5.055, 1.151, 0.084], [0.682, 1.525, 5.385], [6.597, 9.354, 2.567], [8.291, 7.69, 1.794], [4.486, 7.465, 2.133], [6.495, 7.004, 3.47], [5.381, 0.59, 5.967], [4.513, 9.406, 9.347], [0.086, 7.5, 1.571], [5.023, 1.706, 3.743], [7.055, 9.661, 9.657], [2.146, 7.197, 5.535], [10.226, 6.908, 4.266]], "Si": [[10.257, 5.316, 3.759], [8.363, 3.084, 3.898], [8.344, 0.088, 4.782], [5.861, 2.519, 0.163], [8.016, 0.514, 9.91], [4.695, 2.858, 2.665], [5.967, 4.649, 4.783], [8.683, 4.614, 6.392], [6.007, 6.932, 1.83], [9.727, 0.916, 2.22], [1.7, 8.922, 6.504], [3.134, 8.21, 1.563], [4.124, 10.08, 5.444], [9.023, 1.472, 7.341], [2.803, 4.429, 3.997], [2.09, 4.369, 8.413], [1.804, 2.697, 10.076], [1.424, 7.156, 3.982], [3.953, 3.38, 6.545], [5.935, 1.828, 5.073], [0.067, 9.665, 8.491], [4.779, 8.029, 6.556], [2.929, 5.962, 6.402], [0.313, 6.634, 7.912], [8.186, 9.371, 2.084], [2.061, 1.466, 7.917], [1.826, 2.163, 2.285], [6.349, 8.533, 4.017], [6.25, 6.067, 7.365], [3.84, 0.118, 10.288], [0.856, 7.603, 0.129], [2.242, 1.742, 5.03], [9.76, 3.819, 1.24], [7.901, 3.585, 8.952], [6.112, 5.465, 10.234], [5.9, 8.525, 9.338], [1.687, 9.905, 3.647]]}}, "run_times": ["melt and quench on the learned potential PET-MAD-S 1.6 (with VASP's single points, to correct its pressure), 6 runs (100 to 104 atoms): 3,105 to 5,022 s each on 4 vCPUs (AMD EPYC).", "r²SCAN+rVV10 relaxation in VASP, 6 runs (100 to 104 atoms): 158 to 991 s each on 16 vCPUs (AMD EPYC, Intel Xeon).", "r²SCAN response to a field in VASP, 4 runs (100 to 104 atoms): 593 to 743 s each on 16 vCPUs (AMD EPYC, Intel Xeon).", "r²SCAN+rVV10 force constants in VASP, 4 runs (100 to 104 atoms): 386 to 698 s each on 16 vCPUs (AMD EPYC, Intel Xeon).", "r²SCAN+rVV10 elastic constants in VASP, 6 runs (100 to 104 atoms): 490 to 3,667 s each on 16 vCPUs (AMD EPYC, Intel Xeon).", "HSE06 levels in VASP, 4 runs (100 to 104 atoms): 64 to 141 s each on 16 vCPUs (AMD EPYC, Intel Xeon).", "r²SCAN optical spectrum in VASP, 4 runs (100 to 104 atoms): 410 to 763 s each on 16 vCPUs (AMD EPYC)."]}